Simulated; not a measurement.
{"formula": "CaMgAu6", "space_group": "P4/mmm", "property": "Mössbauer parameters", "of": {"nucleus": "197Au"}, "method": {"name": "r²SCAN", "program": "dft", "known_error": "Those of linear gold(I) were 11 to 38% too small, and those of square-planar gold(III) up to 1.9 mm/s off, most of all where the measured one is near zero."}, "notes": ["Spin–orbit coupling is left out, which can move the gradients at and beside Au. In our tests it moved some heavy elements' by next to nothing, and Bi's in Bi₂Se₃ by over half.", "The line was fitted to shifts from −1.47 to +2.45 mm/s, so one outside that range may be further off."], "caution": "Some of these results are doubtful; see the notes after them.", "values": {"sites": {"Au1": {"isomer_shift_mm_per_s": null, "quadrupole_splitting_mm_per_s": -1.52, "Vzz_1e21_V_per_m2": -14.4, "asymmetry": 0, "Vzz_axis": "along c"}, "Au2": {"isomer_shift_mm_per_s": null, "quadrupole_splitting_mm_per_s": -0.58, "Vzz_1e21_V_per_m2": -5.51, "asymmetry": 0, "Vzz_axis": "along c"}, "Au3": {"isomer_shift_mm_per_s": null, "quadrupole_splitting_mm_per_s": -1.0, "Vzz_1e21_V_per_m2": -9.42, "asymmetry": 0.07, "Vzz_axis": "at right angles to c"}}}, "structure": {"cell": {"a": 4.208, "c": 8.346}, "sites": [["Ca", "1a", 0, 0, 0], ["Mg", "1b", 0, 0, 0.5], ["Au", "1c", 0.5, 0.5, 0], ["Au", "1d", 0.5, 0.5, 0.5], ["Au", "4i", 0, 0.5, 0.2626]], "relaxed_in": "r²SCAN", "starting_structure": "a calculated one from the Alexandria database"}, "ground_state": {"method": "r²SCAN", "program": "dft", "energy_above_hull_meV_per_atom": 75, "magnetic_order": "none"}, "notes_on_the_results": {"notes": ["The parameters are for atoms at rest. Velocities are for the γ ray of 77.3 keV. The splitting has the sign of eQVzz, for the ground level's tabulated quadrupole moment Q of +547 mb (Stone, IAEA, INDC(NDS)-0833, 2021). A site's number counts its element's sites in the structure's order.", "At Au1 the isomer shift comes out as +3.09 mm/s.", "At Au2 the isomer shift comes out as +0.94 mm/s.", "At Au2, a coarser mesh of k-points changes the quadrupole splitting by 0.03 mm/s.", "At Au3 the isomer shift comes out as +1.88 mm/s.", "By Löwdin's projections in the DFT code, Au1's d orbitals hold 9.71 electrons, and dxy + dx²−y² − (dxz + dyz)/2 − dz² is −0.01, with z along the axis of Vzz; Au2's d orbitals hold 9.78 electrons, and dxy + dx²−y² − (dxz + dyz)/2 − dz² is +0.01, with z along the axis of Vzz; Au3's d orbitals hold 9.75 electrons, and dxy + dx²−y² − (dxz + dyz)/2 − dz² is 0.00, with z along the axis of Vzz. These counts move charge from anions to cations, so they compare only between sites with like neighbours, and to about 0.03 electron. A positive imbalance makes Vzz more positive, but uneven p orbitals, which aren't counted, often outweigh it.", "The isomer shift is against a source in Pt, from the density at the nucleus by a straight line that is fitted to the measured shifts of 12 sites. It misses those by nearly a fifth of their range, so the shift isn't given as a value."]}, "run_times": {"this_property": ["r²SCAN single point with electric field gradients (8 atoms, 2,700 k-points): 64 s on 4 vCPUs (Intel Xeon).", "r²SCAN single point with electric field gradients on a coarser k-mesh as a check (8 atoms, 1,210 k-points): 54 s on 4 vCPUs (Intel Xeon).", "r²SCAN single point (8 atoms, 576 k-points): 28 s on 4 vCPUs (Intel Xeon).", "Together these used 9.7 vCPU-minutes."]}}